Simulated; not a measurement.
{"step": "N2H4* → 2 NH2*", "covered_by": "NH*, 10 in the cell, or 9.8 a nm²", "face": "Ru(0001)", "about": "Part of a network of reactions for the thermal atomic layer deposition of Ru on itself. The slab was cut from the crystal at rev-vdW-DF2's lattice (a = 2.711, c = 4.276 Å), and is 6.4 Å thick, with its lowest 50% of atoms held. In rev-vdW-DF2's tests of this slab with Cl, CO and an adatom, a finer k-mesh than the energies' moved an energy of adsorption by up to 0.01 eV (0.5%), a wider cell (where the site was the same) by 0.01 eV (0.6%), and more held layers by 0.07 eV (3.3%), where the percentages are of those energies' mean size.", "method": "Plane-wave PAW DFT in our DFT code. rev-vdW-DF2 made the structures and vibrations, from starts that learned potentials proposed, and r²SCAN+rVV10, optB88-vdW and RPBE are single points on those structures. optB88-vdW is close kin to rev-vdW-DF2, so their agreement shows little. RPBE has no dispersion, so it binds large fragments too weakly, to the slab and to each other. A star marks what is adsorbed. Energies are electronic, with no zero-point energy unless they say so. PET-MAD ran with D3 dispersion. The slab is Ru64, with its lowest 32 atoms held, in a cell of 1.02 nm² by 22.5 Å, with a dipole correction. Its k-mesh is 2×2 shifted for structures and 3×3 shifted for energies, which are extrapolated from a Gaussian smearing of 0.2 eV. Each energy had a search for lower electronic states. rev-vdW-DF2's also tested for a magnet, and the other methods have spin only where it found one. In a bond or a structure the slab's atoms are marked (s) and the layer's (l), and z is from the slab's highest atom under the layer alone. Atoms count as bonded within 1.22 times the sum of their covalent radii plus 0.1 Å, and hollows of different stacking aren't told apart. Wavenumbers are with the slab held still, so by the reduced mass the stretch of a bond to one of its atoms is too low, by up to about half where that atom is much the lighter. The layer is held still too, so the stretch of a heavy atom's bond to one of its light atoms can be several times too low. The layer's copies are spectators, and whatever the equation names is added to them. Every structure has that same count, which stay whole on the slab but are arranged anew, and its energy is taken against the layer alone, as its own search arranged it, which needn't be the lowest way. What is added can squeeze the spectators into the rest of a small cell, which can cost more than on a wide face at this coverage. Only a metal atom that is added, bare or in a complex, may bond to spectators, and not if one of its ligands is their like. Any other bond to one counts as another species, and so as another step. Whether such a layer would form, or last at a process's temperature, isn't tested here. Each reactant and product is at its lowest found, in a cell of its own with the whole layer.", "the_layer_alone_in_rev-vdW-DF2": {"copies_by_their_bonds": {"N to 3 Ru": 10}}, "search": "The learned potential PET-MAD began 18 scans and 40 guesses with the bonds half made, tried tops in 64 further arrangements of the spectators, and refined the lowest. DFT tried 3 of its lowest paths, and a lower one may exist. Moves between sites, of the spectators too, are taken to be faster than the step.", "known_errors": ["Against 15 barriers of small molecules on Ru, Rh, Ir and NiAl, derived from measurements (three are those of functionals that match molecular beams, one of them RPBE), the mean absolute error was 0.41 eV (46% of the mean size) in rev-vdW-DF2, 0.50 (55%) in r²SCAN+rVV10, 0.35 (39%) in optB88-vdW and 0.16 (18%) in RPBE. On average rev-vdW-DF2 put the 7 from the gas 0.56 eV (77%) too low, the 5 splittings on the surface 0.29 eV (31%) too low and the 3 recombinations 0.28 eV (22%) too high. In rev-vdW-DF2, 29 differences between them of over 0.2 eV (0.87 on average) were 58% off, and 86% had the right sign. So rev-vdW-DF2 missed our pass mark (0.2 eV and 25%, with differences under 50% off and 85% right in sign). RPBE met it. Trends between faces are barely tested. No measured case had a halogen, a precursor or a large ligand, or was on Mo or a silicide.", "That check is of clean faces. Among spectators only two values were checked, water's binding among O on Ru and CO's barrier to burning among O on Rh (with 0.44 of a layer, against the measured 0.5), and the mean absolute error was 0.18 eV (20% of the mean size) in rev-vdW-DF2, 0.33 (37%) in r²SCAN+rVV10, 0.18 (21%) in optB88-vdW and 0.27 (30%) in RPBE. These are too few for a pass.", "A lower arrangement may exist. A fragment that is no step's reactant has seldom had such a start.", "Of 161 random states and tops on covered faces, a search twice as long from another seed found one lower by over 0.1 eV for 29 (18%), by 1.12 eV at most, and only a higher one for 25. It found one for 1 of the 2 that had none.", "In 14 random cases with no spin in the narrower cells, VASP's r²SCAN+rVV10 gave the saddles' heights over their two ends within 0.008 eV of this program's on average (1.0% of their mean size), and 0.04 eV at worst."], "outcome": "The top is a saddle that was converged on DFT's forces, with a negative curvature along its mode. DFT relaxations from its two sides gave the structures before and after it. Those could stop at 0.05 eV/Å, so either may be a shelf and no true minimum.", "top_above_the_reactants_eV": {"covered": {"rev-vdW-DF2": 0.53, "r²SCAN+rVV10": 0.62, "optB88-vdW": 0.53, "RPBE": 0.75, "range": "0.22 eV, 36% of their mean size (0.09 eV without RPBE)"}, "clean": {"rev-vdW-DF2": 0.31, "r²SCAN+rVV10": 0.4, "optB88-vdW": 0.26, "RPBE": 0.29}}, "top_above_the_free_molecule_eV": {"covered": {"rev-vdW-DF2": -0.21, "r²SCAN+rVV10": -0.36, "optB88-vdW": -0.23, "RPBE": 1.02, "range": "1.38 eV, 303% of their mean size (0.15 eV without RPBE)", "signs": "differ, but only by RPBE's"}, "clean": {"rev-vdW-DF2": -1.43, "r²SCAN+rVV10": -1.51, "optB88-vdW": -1.41, "RPBE": -0.49}}, "top_above_the_products_eV": {"covered": {"rev-vdW-DF2": 1.6, "r²SCAN+rVV10": 1.84, "optB88-vdW": 1.56, "RPBE": 1.46, "range": "0.38 eV, 24% of their mean size (0.28 eV without RPBE)"}, "clean": {"rev-vdW-DF2": 1.96, "r²SCAN+rVV10": 2.16, "optB88-vdW": 1.94, "RPBE": 1.89}}, "reaction_energy_eV": {"covered": {"rev-vdW-DF2": -1.07, "r²SCAN+rVV10": -1.21, "optB88-vdW": -1.02, "RPBE": -0.71, "range": "0.50 eV, 50% of their mean size (0.19 eV without RPBE)", "signs": "agree"}, "clean": {"rev-vdW-DF2": -1.65, "r²SCAN+rVV10": -1.76, "optB88-vdW": -1.67, "RPBE": -1.59}}, "rise_of_the_top_from_the_clean_face_eV": {"rev-vdW-DF2": 1.21, "r²SCAN+rVV10": 1.15, "optB88-vdW": 1.19, "RPBE": 1.51, "range": "0.36 eV, 28% of their mean size (0.06 eV without RPBE)", "signs": "agree"}, "rates": {"about": "By transition-state theory, at kT/h over the highest in free energy of the top and the two sides, with no tunnelling, diffusion or count of equivalent paths. Where two fragments meet, a constant is per site, and is to be multiplied by both coverages. The adsorbate's atoms vibrate harmonically on a rigid slab, with imaginary modes and those under 50 cm⁻¹ raised to that, which understates the entropy of what is loosely bound. They leave out the layer's own vibrations and the entropy of its arrangements.", "°C": [200, 300, 400], "forward": {"rev-vdW-DF2_zero_point_change_to_the_top_eV": -0.09, "rev-vdW-DF2_prefactor_over_the_top_at_300_°C_per_s": "2.0e+12", "log10_rate_constant_per_s": {"rev-vdW-DF2": [7.6, 8.5, 9.1], "r²SCAN+rVV10": [6.6, 7.6, 8.4], "optB88-vdW": [7.6, 8.4, 9.0], "RPBE": [5.3, 6.5, 7.4], "range": [2.3, 2.0, 1.7], "range_without_RPBE": [1.0, 0.9, 0.7]}}, "backward": {"rev-vdW-DF2_zero_point_change_to_the_top_eV": -0.02, "rev-vdW-DF2_prefactor_over_the_top_at_300_°C_per_s": "1.2e+13", "log10_rate_constant_per_s": {"rev-vdW-DF2": [-3.8, -0.8, 1.3], "r²SCAN+rVV10": [-6.3, -2.9, -0.5], "optB88-vdW": [-3.3, -0.4, 1.6], "RPBE": [-2.3, 0.4, 2.3], "range": [4.0, 3.3, 2.8], "range_without_RPBE": [3.0, 2.5, 2.1]}}, "from_the_gas": {"about": "Of an ideal gas that is trapped at every collision, and then either leaves or takes this step, on 15 sites a nm². It assumes a free way to where the path begins, which may be a ready hole in the layer, so the real chance may be orders of magnitude lower.", "collisions_per_site_and_s_at_10_Pa": [14000.0, 13000.0, 12000.0], "log10_chance_per_collision_if_the_way_in_is_free": {"rev-vdW-DF2": [-2.1, -2.4, -2.6], "r²SCAN+rVV10": [-0.6, -1.2, -1.5], "optB88-vdW": [-1.9, -2.3, -2.5], "RPBE": [-15.2, -13.2, -11.8], "range": [14.6, 12.0, 10.3], "range_without_RPBE": [1.5, 1.2, 1.1]}}}, "in_rev-vdW-DF2": {"apart": {"N2H4*": "N to 1 Ru", "NH2*": "N to 2 Ru"}, "along_the_path": {"before": {"eV_against_the_top_on_the_structures_mesh": -0.19, "parting_N1–N4_Å": 1.49, "bonded": "N to 1 Ru (×2)"}, "top": {"eV_against_the_top_on_the_structures_mesh": 0.0, "parting_N1–N4_Å": 1.77, "bonded": "N to 1 Ru (×2)"}, "after": {"eV_against_the_top_on_the_structures_mesh": -0.79, "parting_N1–N4_Å": 3.03, "bonded": "N to 1 Ru (×2)"}}, "at_the_top": {"bonds_to_the_slab_Å": {"N1–Ru(s)": [2.07], "N4–Ru(s)": [2.07]}, "own_bonds_Å": {"N1–H2": 1.03, "N1–H3": 1.03, "N1–N4": 1.77, "N4–H5": 1.03, "N4–H6": 1.03}, "bader_charge_e": -0.11, "bader_charges_e": {"N1": -0.75, "H2": 0.36, "H3": 0.34, "N4": -0.75, "H5": 0.34, "H6": 0.35}, "work_function_eV": {"the_layer_alone": 2.71, "with_it": 2.22}, "wavenumbers_cm-1": "479i 167 201 220 403 420 539 556 852 897 917 957 1394 1423 3246 3263 3377 3383", "to_the_nearest_spectators_Å": ["H2–N(l) 2.40", "H3–N(l) 2.54", "H5–N(l) 2.67"], "structure_Å": "N1 0.00 0.00 1.82; H2 0.87 0.20 2.33; H3 -0.61 -0.62 2.37; N4 -0.85 1.55 1.83; H5 -1.70 1.38 2.39; H6 -0.21 2.18 2.33; Ru(s) 0.17 -0.36 -0.21; Ru(s) -1.09 1.90 -0.20; N(l) 2.78 1.13 1.22; N(l) -2.38 -1.94 1.12; N(l) -3.83 0.45 1.09"}}, "notes": ["In RPBE the reactant lies above the free molecule at this structure, so barriers and rates from that state mean little there."], "doubts": ["The barrier to getting through the layer from the gas has no estimate here, and may be what limits this step."], "run_times": ["a search for a fragment's layers with the learned potential PET-MAD (104 atoms): 1,012 s on 16 vCPUs (AMD EPYC).", "anneals by molecular dynamics, and relaxations with a learned potential, and not DFT (84 atoms): 112 s on one shared H100.", "relaxations with a learned potential, and not DFT (84 atoms): 1 s on one shared H100.", "rev-vdW-DF2 relaxation of a slab in our DFT code, 5 runs (84 atoms): 34 to 105 s each on 16 vCPUs (AMD EPYC, Intel Xeon).", "rev-vdW-DF2 single point on a slab in our DFT code, with a search for lower electronic states, 3 runs (84 to 90 atoms): 15 to 292 s each on 16 vCPUs (AMD EPYC).", "a search for a fragment's poses with the learned potential PET-MAD (70 atoms): 143 s on 16 vCPUs (AMD EPYC).", "a search for a step's saddles with the learned potential PET-MAD, 2 runs (70 to 90 atoms): 854 to 1,995 s each on 16 vCPUs (AMD EPYC, Intel Xeon).", "a search for a fragment's poses among spectators with the learned potential PET-MAD (90 atoms): 495 s on 16 vCPUs (Intel Xeon).", "rev-vdW-DF2 search for a saddle and its ends in our DFT code, with the learned potential PET-MAD choosing the steps (90 atoms): 1,231 s on 16 vCPUs (Intel Xeon).", "r²SCAN+rVV10 single point on a slab in our DFT code, with a search for lower electronic states, 2 runs (84 to 90 atoms): 114 to 259 s each on 16 vCPUs (AMD EPYC).", "optB88-vdW single point on a slab in our DFT code, with a search for lower electronic states, 2 runs (84 to 90 atoms): 36 to 65 s each on 16 vCPUs (AMD EPYC).", "RPBE single point on a slab in our DFT code, with a search for lower electronic states, 2 runs (84 to 90 atoms): 31 to 113 s each on 16 vCPUs (AMD EPYC, Intel Xeon).", "rev-vdW-DF2 force constants of an adsorbate by finite differences in our DFT code (90 atoms): 609 s on 16 vCPUs (Intel Xeon)."]}